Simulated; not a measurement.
{"formula": "La2RuGe3", "space_group": "Fmmm", "property": "relaxed structure and formation energy", "method": {"name": "r²SCAN", "program": "dft", "known_error": "On alloys and other crystals with few anions or none in our tests, it missed measured formation enthalpies by 0.05 eV per atom and volumes by 1.5% on average. Its competing phases and elements may have used any of our builds. Put on one zero, their energies agreed within 0.13 meV per atom in nine of ten, but about one magnetic run in fifty ended in another state."}, "notes": ["A learned potential took the relaxation's first steps, and DFT finished it. No distortion of lower symmetry was looked for, except any that an order of spins or orbitals brings, so the crystal may be unstable against one.", "The hull is built from a list of measured and predicted phases of these elements, in the same method. Most of those were relaxed by a learned potential and then loosely by DFT, which in a few left the potential's cell as it was.", "In our tests the cohesive energies of 22 transition metals missed by 0.4 eV per atom on average, and a compound carries its elements' errors in proportion.", "The states at the Fermi level are averaged over about 0.1 eV.", "A label such as La1 counts that element's sites, in the structure's order.", "The formation energy is relative to double hcp La, hcp Ru and diamond Ge.", "Our list of phases has no other structure of this formula, so none was compared."], "structure": {"cell": {"a": 8.688, "b": 8.605, "c": 14.791}, "sites": [["La", "8f", 0.25, 0.25, 0.25], ["La", "8g", 0.2416, 0, 0], ["Ru", "8i", 0, 0, 0.1662], ["Ge", "8i", 0, 0, 0.3301], ["Ge", "16m", 0, 0.2462, 0.0852]], "relaxed_in": "r²SCAN", "before_relaxation": {"source": "a calculated one from the Alexandria database", "space_group": "Fmmm", "cell": {"a": 8.601, "b": 8.679, "c": 14.891}, "sites": [["La", "8f", 0.25, 0.25, 0.25], ["La", "8g", 0.2413, 0, 0], ["Ru", "8i", 0, 0, 0.1661], ["Ge", "8i", 0, 0, 0.3304], ["Ge", "16m", 0, 0.2468, 0.0852]]}}, "values": {"formation_energy_eV_per_atom": -0.761, "energy_above_hull_meV_per_atom": 67, "cohesive_energy_eV_per_atom": 5.06, "band_gap_eV": 0.0, "states_at_fermi_level_per_eV_per_atom": 0.65, "unenhanced_sommerfeld_coefficient_mJ_per_K2_per_mol_of_atoms": 1.54, "density_g_per_cm3": 7.17, "volume_Å3_per_atom": 23.04, "magnetic_order": "none", "dimensions_of_bonding": 3, "is_polar": false, "nearest_neighbours_Å": {"Ru–Ge": 2.42, "La–Ru": 3.23, "La–Ge": 3.24}, "neighbours": {"La1": "8 Ge (4 at 3.26 and 4 at 3.28 Å) and 4 Ru at 3.30 Å", "La2": "2 Ru at 3.23 Å and 10 Ge (4 at 3.24, 2 at 3.37 and 4 at 3.38 Å)", "Ru": "3 Ge (1 at 2.42 and 2 at 2.43 Å) and 6 La (2 at 3.23 and 4 at 3.30 Å)", "Ge1": "1 Ru at 2.42 Å, 2 Ge at 2.52 Å and 6 La (4 at 3.28 and 2 at 3.37 Å)", "Ge2": "1 Ru at 2.43 Å, 2 Ge at 2.52 Å and 6 La (2 at 3.24, 2 at 3.26 and 2 at 3.38 Å)"}, "lowest_mixture_of_other_formulas": [{"formula": "LaRu2Ge2", "space_group": "I4/mmm", "share_of_atoms": 0.417, "formation_energy_eV_per_atom": -0.738, "structure_is_from": "the Materials Project"}, {"formula": "La3Ge5", "space_group": "Fdd2", "share_of_atoms": 0.333, "formation_energy_eV_per_atom": -0.855, "structure_is_from": "the Materials Project"}, {"formula": "LaGe", "space_group": "Cmcm", "share_of_atoms": 0.25, "formation_energy_eV_per_atom": -0.942, "structure_is_from": "the Materials Project"}], "energy_above_that_mixture_meV_per_atom": 67}, "notes_on_the_results": {"notes": ["No lower state came from starting with parallel or opposed spins."]}, "run_times": {"relaxation_and_ground_state": ["The learned potential PET-MAD, first guess at the structure, which DFT may not use (12 atoms): 14 s on 4 vCPUs (AMD EPYC).", "r²SCAN single point, 6 runs (12 atoms): from 11 s (128 k-points, light settings) to 38 s (128 k-points, spin-polarised, light settings) on 4 vCPUs (AMD EPYC), summing to 2.3 min.", "r²SCAN single point, 5 runs: from 10 s (12 atoms, 360 k-points) to 17 s (24 atoms, 64 k-points, spin-polarised, light settings) on 16 vCPUs (AMD EPYC), summing to 69 s.", "r²SCAN relaxation (12 atoms, 147 k-points, 5 steps): 14 s on 16 vCPUs (AMD EPYC).", "r²SCAN single point with band energies (12 atoms, 192 k-points, bands at 160 k-points): 18 s on 16 vCPUs (AMD EPYC).", "Together these used 37 vCPU-minutes."]}}